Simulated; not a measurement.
{"formula": "PbTiO3", "space_group": "P4mm", "property": "the band gap in the modified Becke–Johnson potential, a semilocal stand-in for a hybrid", "method": {"name": "the mBJ potential, starting from the crystal as relaxed in r²SCAN", "program": "VASP 6.6.1", "run_in": "mBJ", "in_general": "Tran and Blaha's potential (2009) is made for gaps. It is self-consistent on the ground state's structure and magnetic order, without spin–orbit coupling. In our tests against measured gaps, it erred by 0.2 eV without bias for 29 common s–p semiconductors, where r²SCAN was 0.55 too low. mBJ averaged 0.7 too low for wide-gap insulators, 0.4 for empty d shells and 1.3 for copper(I). Open d shells can be far off. VASP gives the potential and its levels, and our own scripts find the band edges.", "caveats": ["The authors of mBJ fitted its two parameters to the measured band gaps of 23 solids, and this crystal may have been among them."]}, "structure": {"cell": {"a": 3.842, "c": 4.486}, "sites": [["Pb", "1a", 0, 0, 0], ["Ti", "1b", 0.5, 0.5, 0.4515], ["O", "1b", 0.5, 0.5, 0.8397], ["O", "2c", 0.5, 0, 0.3486]], "relaxed_in": "r²SCAN", "starting_structure": "a measured one from the Crystallography Open Database"}, "values": {"band_gap_in_mBJ_in_eV": 2.3, "excess_of_the_least_direct_gap_over_the_band_gap_in_mBJ_in_eV": 0.96}, "notes_on_the_results": {"notes": ["Band gap in mBJ, by VASP, on the structure that r²SCAN gave: 2.30 eV, indirect, from X to Z. The least direct gap is 3.26 eV, at a point near k = (0.05, 0.03, 0.5). Here k is in the reciprocal axes of the conventional cell.", "The potential's strength c, which follows from the cell's mean of |∇ρ|/ρ, is 1.38. Becke and Johnson's own potential has c = 1.", "Band gap in r²SCAN itself, by our DFT code in the ground state: 2.15 eV, indirect, from X to Z."]}, "run_times": {"this_calculation": ["VASP, mBJ ground state and band-edge search (5 atoms, 150 k-points): 67 s on 16 vCPUs (Intel Xeon)."]}}